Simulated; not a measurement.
{"formula": "Ca3InAs3", "space_group": "Pnma", "property": "band gap", "method": {"name": "HSE06, without phonons or spin–orbit coupling, but for the values that name the coupling", "program": "dft", "known_error": "In our tests on 150 semiconductors to which it gave 1 to 4 eV, HSE06 missed the measured gap by 0.3 eV on average, and was up to about 1 eV too narrow in ionic ones."}, "notes": ["In our tests on 16 gaps under 4 eV, HSE06 with the coupling was 0.2 eV narrower than measured on average, and it can be 1 eV narrower in an ionic crystal."], "values": {"band_gap_eV": 1.36, "gap_type": "direct", "valence_top_at": "Γ", "conduction_bottom_at": "Γ", "least_direct_gap_eV": 1.36, "band_gap_with_spin_orbit_eV": 1.27}, "structure": {"cell": {"a": 12.276, "b": 4.255, "c": 13.707}, "sites": [["Ca", "4c", 0.0619, 0.25, 0.1053], ["Ca", "4c", 0.2694, 0.25, 0.2871], ["Ca", "4c", 0.3448, 0.25, 0.0037], ["In", "4c", 0.0548, 0.25, 0.6999], ["As", "4c", 0.0506, 0.25, 0.3666], ["As", "4c", 0.108, 0.25, 0.8897], ["As", "4c", 0.2581, 0.25, 0.6261]], "relaxed_in": "r²SCAN+rVV10", "starting_structure": "a calculated one from the Alexandria database"}, "ground_state": {"method": "r²SCAN+rVV10", "program": "dft", "energy_above_hull_meV_per_atom": 0, "band_gap_eV": 1.09, "magnetic_order": "none"}, "notes_on_the_results": {"notes": ["The gap with spin–orbit coupling is HSE06's, less the 0.09 eV that the coupling takes from the gap in r²SCAN on this structure."]}, "run_times": {"this_property": ["HSE06 single point with band energies (28 atoms, 12 k-points, bands at 3 k-points): 46 s on 32 vCPUs (AMD EPYC).", "r²SCAN single point (28 atoms, 12 k-points): 27 s on 4 vCPUs (AMD EPYC).", "r²SCAN single point (28 atoms, 81 k-points): 29 s on 16 vCPUs (Intel Xeon).", "r²SCAN single point with band energies (28 atoms, 12 k-points, bands at 45 k-points): 32 s on 16 vCPUs (AMD EPYC).", "r²SCAN single point with band energies (28 atoms, 12 k-points, bands at 4 k-points): 30 s on 4 vCPUs (AMD EPYC).", "r²SCAN+SOC single point with band energies (28 atoms, 12 k-points, with a search for the band edges over many further k-points): 53 s on 16 vCPUs (AMD EPYC).", "Together these used 59 vCPU-minutes.", "Of these, the runs added for a study of the band edges with spin–orbit coupling (methods run: r²SCAN, r²SCAN+SOC) used 34 vCPU-minutes.", "A calculation may also rest on runs that weren't added for it."]}}